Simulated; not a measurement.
{"material": "amorphous Si₅₆C₄₄ at 2.342 g/cm³", "nominal_atomic_percent": {"C": 44.0, "Si": 56.0}, "how_its_cells_were_made": "Learned potentials (NEPs) cooled 6 melts of about 100 atoms (starting temperature 3300 to 3700 K) at 29 to 500 K/ps, at the stated density. Of several coolings of each, the amorphous one of lowest energy was annealed by the learned potential PET-MAD. The amorphous ones were 5 from the NEP fitted to PBEsol. VASP, in r²SCAN+rVV10 without spin, then relaxed each glass's atoms at 0 K. Springs hindered gas molecules from forming while it was hot. The density is an input. So fast a quench leaves far more dangling bonds than a real film has, and the composition may really crystallise or unmix.", "remarks": ["Some of these results are doubtful; see the notes after them."], "cells": 5, "density": {"method": "It's an input.", "g_per_cm3": 2.34}, "pressure": {"method": "The static pressure at that density, in r²SCAN+rVV10 by our DFT code.", "known_error": "It was within 1.5 GPa of VASP's in 19 films. It depends on the quench, and isn't a prediction of a deposited film's stress.", "gpa": -8.3}, "thermal_conductivity": {"method": "Calculated by the harmonic theory of Allen and Feldman, in r²SCAN+rVV10 without spin, by our plane-wave PAW DFT code. That relaxed each cell's atoms again at its volume, to 0.003 eV/Å, and found its force constants by perturbation theory, at 500 eV and the k-point (¼, ¼, ¼). They were interpolated to 4×4×4 wavevectors, with the long-ranged forces of the Born charges. Those forces are left out in cells 2, 3, 4 and 5, where the filled and empty levels at that k-point, which may be a defect's, lie within 0.5 eV, and the levels there are smeared by 0.05 eV. A mode's diffusivity sums its couplings to the others by the heat flux, and we gave that sum's delta function a Gaussian's standard deviation of 1.5 meV, which is four spacings of the lower half of the modes. The modes have Bose–Einstein statistics, and the structure is frozen at every temperature. Anharmonicity, the long free paths of sound waves, any electrons' heat and a film's interfaces are left out.", "known_error": "It failed its check, and can read far too low. For 17 films of silicon nitride, silicon and carbon at room temperature, it gave a median 0.7 of the measured value, and 0.4 to 1.0 for eight in ten. It told them apart no better than one constant does. Hydrogenated silicon came out at a third of the measured value, and a bulk diamond-like carbon at under a tenth. Three carbon films read 0.8 to 1.5 at room temperature, and 0.4 to 0.9 at 100 K.", "numerical_tests": "In tests on ten networks' cells, more k-points moved the value at 300 K by 1% or less, and the Born charges' forces by up to 3%. Twice the atoms raised silicon's by 11%. VASP's force constants, with our own sum, agreed within about 1% in one cell.", "cautions": ["Some of these results are doubtful; see the notes after them."], "at_300_k_w_per_m_k": 0.922, "its_standard_error_over_the_cells": 0.01, "by_cell_at_300_k_w_per_m_k": {"1": 0.944, "2": 0.917, "3": 0.95, "4": 0.889, "5": 0.909}, "thermal_diffusivity_at_300_k_mm2_per_s": 0.512, "by_temperature_w_per_m_k": {"100 K": 0.411, "150 K": 0.623, "200 K": 0.764, "250 K": 0.858, "300 K": 0.922, "400 K": 0.998, "500 K": 1.04, "600 K": 1.06}, "notes_on_the_results": {"cautions": ["In every cell, halving or doubling the Gaussian changes the value at 100 K by 16 to 19%."]}}, "minimum_thermal_conductivity": {"method": "Cahill and Pohl's formula, for comparison, with the speeds of sound from Voigt's averages of VASP's r²SCAN+rVV10 elastic constants. For those a learned potential proposed how the ions follow a strain.", "known_error": "For 17 films, the value at 300 K was a median 0.75 of the measured one, and 0.55 to 1.5 for eight in ten. It told them apart no better than one constant does.", "longitudinal_and_transverse_speeds_km_per_s": [8.63, 5.56], "at_300_k_w_per_m_k": 1.3, "at_high_temperature_w_per_m_k": 1.8}, "thermodynamics": {"method": "Our harmonic sums over the same r²SCAN+rVV10 modes of our DFT code, at constant volume.", "known_error": "They weren't checked against measurements. They leave out anharmonicity, expansion, the glass transition and the configurational entropy.", "heat_capacity_j_per_g_k": {"100 K": 0.203, "150 K": 0.381, "200 K": 0.538, "250 K": 0.667, "300 K": 0.768, "400 K": 0.907, "500 K": 0.99, "600 K": 1.04}, "vibrational_entropy_at_300_k_j_per_k_and_mole_of_atoms": 12.7, "zero_point_energy_mev_per_atom": 90.4}, "vibrations": {"method": "Our sums over the same harmonic r²SCAN+rVV10 modes and Allen–Feldman diffusivities of our DFT code, with the cells pooled. A participation ratio is 1 where all atoms share a mode's energy equally.", "known_error": "They weren't checked against measurements. In four cells of various glasses, VASP's wavenumbers agreed within about 5 cm⁻¹ (root mean square). So small a cell describes the lowest band poorly, and overstates a localised mode's participation ratio.", "columns": ["per cent of the modes", "their mean diffusivity in mm²/s", "per cent of the conductivity at 300 K", "their mean participation ratio at Γ", "per cent of the infrared intensity at Γ, by the Born charges of cell 1"], "by_wavenumber_per_cm": {"0 to 100": [1.2, 2.908, 10.6, 0.05, 0.1], "100 to 200": [8.5, 0.969, 23.7, 0.33, 0.7], "200 to 300": [16.8, 0.624, 28.0, 0.42, 1.6], "300 to 400": [16.5, 0.535, 21.3, 0.43, 2.3], "400 to 500": [12.4, 0.377, 9.8, 0.39, 3.5], "500 to 600": [11.1, 0.157, 3.1, 0.26, 12.6], "600 to 700": [10.9, 0.101, 1.6, 0.16, 23.9], "700 to 800": [11.1, 0.101, 1.3, 0.15, 31.9], "800 to 900": [8.1, 0.084, 0.6, 0.11, 16.3], "900 to 1000": [2.9, 0.031, 0.1, 0.05, 6.0], "1000 to 1100": [0.4, 0.002, 0.0, 0.02, 1.3], "1100 to 1200": [0.1, 0.0, 0.0, 0.02, 0.0], "1400 to 1500": [0.1, 0.0, 0.0, 0.02, 0.0], "1500 to 1600": [0.1, 0.0, 0.0, 0.02, 0.0]}}, "notes_on_the_results": {"remarks": ["1 of the 6 melts ended with crystallites or stacked layers, and is left out.", "The cells that count have small voids, as 4% of their volume lies over 2.5 Å from any atom."]}, "run_times": ["r²SCAN+rVV10 relaxation, perturbation theory with a field and Allen–Feldman sums in our DFT code (100 atoms): 733 s on 16 vCPUs (AMD EPYC).", "r²SCAN+rVV10 relaxation, perturbation theory and Allen–Feldman sums in our DFT code, 4 runs (100 atoms): 514 to 626 s each on 16 vCPUs (AMD EPYC)."]}